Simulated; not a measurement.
{"fragment": "ScCl2", "formula": "ScCl2", "face": "Al₃Sc(111)", "about": "Part of a network of reactions for the thermal atomic layer deposition of Al3Sc on itself. The slab was cut from the crystal at rev-vdW-DF2's lattice (a = 4.094 Å), and is 7.3 Å thick, with its lowest 50% of atoms held and Al and Sc outermost. In rev-vdW-DF2 it had the lowest surface energy of 9 endings of 5 low-index faces that aren't polar, each in its smallest cell, at chemical potentials midway between those of the film's equilibria with its two neighbouring solids. In rev-vdW-DF2's tests of this slab with Cl, CO and an adatom, a finer k-mesh than the energies' moved an energy of adsorption by up to 0.03 eV (2.3%), a wider cell (where the site was the same) by 0.04 eV (2.8%), and more held layers by 0.11 eV (7.6%), where the percentages are of those energies' mean size.", "method": "Plane-wave PAW DFT. rev-vdW-DF2 made the structures and vibrations, from starts that learned potentials proposed, and r²SCAN+rVV10, optB88-vdW and RPBE are single points on those structures. optB88-vdW is close kin to rev-vdW-DF2, so their agreement shows little, and RPBE has no dispersion, so it binds large fragments too weakly. A star marks what is adsorbed. Each fragment is alone in its cell on a clean face, where a film that grows is crowded and rough. Energies are electronic, with no zero-point energy unless they say so. The slab is Al48Sc16, with its lowest 32 atoms held, in a cell of 1.16 nm² by 25 Å, with a dipole correction. Its k-mesh is 2×2 shifted for structures and 3×3 shifted for energies, which are extrapolated from a Gaussian smearing of 0.2 eV. Each energy had a search for lower electronic states. rev-vdW-DF2's also tested for a magnet, and the other methods have spin only where it found one. Free molecules and solids were relaxed in rev-vdW-DF2 too, in cells and meshes of their own, and each method has one cutoff for them and the slab. Atoms count as bonded within 1.22 times the sum of their covalent radii plus 0.1 Å, and hollows of different stacking aren't told apart. Wavenumbers are with the slab held still, so by the reduced mass the stretch of a bond to one of its atoms is too low, by up to about half where that atom is much the lighter.", "search": "The learned potential PET-MAD relaxed 112 starts, which were made by docking it at random sites. It then tried 64 changes to the lowest. Another learned potential relaxed 144 more starts. DFT relaxed 6 of the proposed structures.", "known_errors": ["Against 9 binding energies of H, O and small molecules on Ru, Rh and Ir, derived from measurements, the mean absolute error was 0.33 eV (29% of the mean size) in rev-vdW-DF2, 0.49 (43%) in r²SCAN+rVV10, 0.33 (29%) in optB88-vdW and 0.29 (25%) in RPBE. In rev-vdW-DF2, all of them were too strong. RPBE's error is mostly that of NH₃ and two alkanes, which it binds too weakly or not at all. In rev-vdW-DF2, 7 differences between them of over 0.2 eV (0.61 on average) were 25% off, and 100% had the right sign. So rev-vdW-DF2 missed our pass mark (0.2 eV and 25%, with differences under 50% off and 85% right in sign). Trends between faces are barely tested. No measured case had a halogen, a precursor or a large ligand, or was on Mo or a compound.", "In all 26 whole reactions that were checked against tabulated enthalpies (of metal halides, carbonyls and RuO₄), all four methods put the way from the gaseous precursor to the film too far uphill, by a mean 1.6 to 1.9 eV a molecule (47% to 57% of the mean size). Their spread doesn't show this error, and how it's shared among the steps is unknown.", "A random 75 early fragments were searched again, about three times as hard and from another seed. In rev-vdW-DF2 that found a state over 0.1 eV lower (3% of a mean formation energy) in 6 of them, by at most 0.8 eV. The larger ones among them had had about 50 to 65 starts on PET-MAD, where later ones have 112."], "formation_energy_eV": {"reaction": "Sc(solid) + 2 HCl(g) → ScCl2* + H2(g)", "rev-vdW-DF2": -4.9, "r²SCAN+rVV10": -5.19, "optB88-vdW": -5.08, "RPBE": -4.21, "range": "0.98 eV, 20% of their mean size (0.29 eV without RPBE)", "signs": "agree"}, "in_rev-vdW-DF2": {"bonded": "Sc to 3 Al and 2 Sc; Cl to 1 Sc (×2)", "bonds_to_the_slab_Å": {"Sc1–Al(s)": [2.7, 2.9, 2.91], "Sc1–Sc(s)": [3.58, 3.58], "Cl2–Sc(s)": [2.63], "Cl3–Sc(s)": [2.63]}, "own_bonds_Å": {"Sc1–Cl2": 2.44, "Sc1–Cl3": 2.44}, "bader_charge_e": -0.06, "bader_charges_e": {"Sc1": 1.41, "Cl2": -0.73, "Cl3": -0.73}, "work_function_eV": {"clean": 4.43, "with_it": 4.36}, "d_band_centre_of_the_bonded_atoms_when_clean_eV": 1.95, "largest_move_of_a_slab_atom_Å": 0.35, "wavenumbers_cm-1": "62 65 82 114 145 148 207 282 313", "poses_and_their_eV_above_it_on_the_structures_mesh": [["Sc to 3 Al and 2 Sc; Cl to 1 Sc (×2)", 0.0], ["Sc to 3 Al and 2 Sc; Cl to 1 Sc (×2)", 0.02], ["Sc to 3 Al and 2 Sc; Cl to 1 Sc (×2)", 0.05]], "structure_Å": "Sc1 0.00 0.00 1.94; Cl2 1.89 -1.39 2.63; Cl3 -0.24 2.34 2.62; Sc(s) 2.47 -1.82 0.09; Sc(s) -0.34 3.05 0.09; Al(s) -0.42 -1.98 -0.14; Al(s) -1.92 0.63 -0.14; Al(s) 1.25 0.72 -0.33"}, "run_times": ["a search for a fragment's poses with the learned potential PET-MAD (67 atoms): 365 s on 16 vCPUs (AMD EPYC).", "relaxations with a learned potential, and not DFT (67 atoms): 18 s on one shared H100.", "rev-vdW-DF2 relaxation of a slab, 7 runs (64 to 67 atoms): 17 to 197 s each on 16 vCPUs (AMD EPYC, Intel Xeon).", "rev-vdW-DF2 single point on a slab, with a search for lower electronic states, 3 runs (64 to 67 atoms): 14 to 183 s each on 16 vCPUs (AMD EPYC).", "r²SCAN+rVV10 single point on a slab, with a search for lower electronic states, 2 runs (64 to 67 atoms): 59 to 110 s each on 16 vCPUs (AMD EPYC).", "optB88-vdW single point on a slab, with a search for lower electronic states, 2 runs (64 to 67 atoms): 23 to 34 s each on 16 vCPUs (AMD EPYC).", "RPBE single point on a slab, with a search for lower electronic states, 2 runs (64 to 67 atoms): 12 to 29 s each on 16 vCPUs (AMD EPYC).", "rev-vdW-DF2 force constants of an adsorbate by finite differences in the DFT code (67 atoms): 179 s on 16 vCPUs (AMD EPYC)."]}